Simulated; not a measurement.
{"formula": "Rb2Ag2PuSe4", "space_group": "C2/m", "property": "magnetic ordering temperature, exchange couplings and magnons", "method": {"name": "r²SCAN+rVV10 fit to collinear orders' energies, with a classical Monte Carlo", "program": "The DFT code and UppASD 6.0.2", "known_error": "Our tests had too few crystals with such spins to give its error."}, "notes": ["These values belong to the calculated collinear order, which may well not be the real one, and another order would have others.", "The couplings are from the energies of collinear orders, with the relaxed crystal held. 14 runs were made, in cells of up to 36 atoms. The k-meshes have 24 to 48 points.", "The Curie–Weiss temperature is much rougher than an ordering temperature, and can have the wrong sign where couplings compete.", "With the same couplings, quantum spins S would have mean-field and Curie–Weiss temperatures (S + 1)/S times as large as these classical ones.", "The remaining notes are on the crystal's structure and ground state.", "A partly filled 5f shell has several states in r²SCAN, and a calculation can end in one that is up to 0.1 eV per atom above the lowest, with another gap and another ranking of the magnetic orders.", "r²SCAN puts the filled 5f levels of plutonium too high and the empty ones too low, so the real gap may be much wider than r²SCAN's.", "r²SCAN+rVV10 can choose the wrong magnetic order, or give one to a crystal that really has none."], "caution": "Some of these results are doubtful; see the notes after them.", "structure": {"cell": {"a": 15.429, "b": 4.254, "c": 8.068, "beta": 109.7}, "sites": [["Rb", "4i", 0.1341, 0, 0.5703], ["Ag", "4i", 0.3182, 0, 0.0178], ["Pu", "2a", 0, 0, 0], ["Se", "4i", 0.1922, 0, 0.1922], ["Se", "4i", 0.4891, 0, 0.2332]], "relaxed_in": "r²SCAN+rVV10", "starting_structure": "a calculated one from the Alexandria database"}, "values": {"neel_temperature_K": null}, "ground_state": {"method": "r²SCAN+rVV10", "program": "dft", "energy_above_hull_meV_per_atom": 0, "magnetic_order": "antiferromagnetic"}, "notes_on_the_results": {"notes": ["Because of the f moments of Pu, none of the figures below is given as a value.", "They are fitted to E = −Σ J e·e over pairs of unit vectors, so a positive J favours parallel spins. There are 4 couplings, out to 8.5 Å, which take in those of longer bonds. The fit misses the energies by 0.27 meV per spin, where those energies span 4.8 meV per spin. So large a misfit could hide weak couplings that matter, so the results are rough. The spins are Pu 4.0 μB, by the orders' net moments. Spin–orbit coupling is left out, and the functional describes the f moments of Pu badly, so what follows may be far from the truth. One of the orders lies 0.99 meV per spin below the calculated order.", "The chief couplings in meV, each with the first atom's number of such neighbours and how their spins lie: Pu–Pu +0.83 (2 at 4.25 Å, parallel), +0.40 (4 at 8.00 Å, parallel), −0.66 (2 at 8.07 Å, opposed), −1.25 (2 at 8.51 Å, parallel).", "All of one atom's couplings add up to: Pu +2.09 meV. In such a sum each counts as positive where it favours this order. In the model, parallel spins lie 1.3 meV per spin above this order, with the structure held.", "Cooled in UppASD, the model ends in a spiral or canted state, 1.6 meV per spin below this order. That gain is 59.9% of the cooled state's energy. In that state the Pu–Pu pairs at 4.25 Å that are parallel in this order have a mean cosine of +0.22, and the Pu–Pu pairs at 8.51 Å that are parallel in this order have a mean cosine of −0.90.", "In a classical Monte Carlo (UppASD) the cooled state orders at 14 K, against 20 K in mean field. That state isn't the collinear order that was calculated. The order's stiffness depends on distant couplings, which stand in for all longer ones, so the Monte Carlo's figure is rough. The Curie–Weiss temperature is −2.1 K for these classical spins.", "The fit has strong couplings of opposite signs at about 8.0 Å. They may stand in for a longer bond that it lacks, in which case its ordering temperature and magnons may be far off.", "The remaining notes are on the crystal's structure and ground state.", "The ground state's moments on plutonium are the spins alone, without the orbital moments that spin–orbit coupling brings. The real moments on plutonium, and their order, may be quite different, or they may vanish.", "The ground state's band edges weren't searched for again with spin–orbit coupling, so its gap with that may be too wide."]}, "run_times": {"this_property": ["r²SCAN+rVV10 single point, 14 runs (spin-polarised): from 62 s (18 atoms, 40 k-points) to 7.7 min (36 atoms, 24 k-points) on 16 vCPUs, summing to 39 min.", "UppASD, classical Heisenberg Monte Carlo temperature scan with the model's ground state (2 spins and 10 couplings per cell, supercells of some thousands of spins): 18 s on 16 vCPUs (Intel Xeon).", "Together these used 10 vCPU-hours."]}}